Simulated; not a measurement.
{"formula": "Dy2OS2", "space_group": "Pnma", "property": "refractive index and optical absorption", "method": {"name": "r²SCAN by independent particles, moved to HSE06's gap, without excitons, local fields, phonons or spin–orbit coupling", "program": "our DFT code"}, "notes": ["The 4f electrons of Dy are held in the core, so every transition from or to them is missing, and the real crystal can absorb light below these onsets.", "The onsets share the error of HSE06's gap. In our tests on six semiconductors with 4f electrons in the core, HSE06's gap was narrower than the measured one, mostly an edge of absorption, by 0.35 eV on average and by up to 0.6.", "The remaining notes are on the crystal's structure and ground state.", "Dy is calculated as trivalent, with its 4f electrons held in the core, so their moment and levels are left out. Its PAW file is pslibrary's, regenerated with an added f projector that was set by agreement with VASP.", "The gap in r²SCAN is usually too narrow, but the 4f levels that are left out, above all Pr's and Tb's, can really lie inside a wide gap, and make the real one narrower still."], "structure": {"cell": {"a": 15.536, "b": 3.796, "c": 6.727}, "sites": [["Dy", "4c", 0.0408, 0.25, 0.2054], ["Dy", "4c", 0.1645, 0.25, 0.7557], ["O", "4c", 0.0307, 0.25, 0.8689], ["S", "4c", 0.3187, 0.25, 0.5454], ["S", "4c", 0.4004, 0.25, 0.0133]], "relaxed_in": "r²SCAN", "starting_structure": "a measured one from the Crystallography Open Database"}, "values": {"refractive_index_at_long_wavelengths": 2.34, "electronic_permittivity": 5.47, "refractive_index_at_589_nm": 2.44, "refractive_index_at_589_nm_by_polarisation": {"along a": 2.34, "along b": 2.49, "along c": 2.48}, "birefringence_at_long_wavelengths": 0.126, "birefringence_at_589_nm": 0.154, "abbe_number": 18, "onset_of_direct_absorption_at_1_per_μm_eV": 3.61, "onset_above_band_gap_eV": 0.48, "onset_of_direct_absorption_at_10_per_μm_eV": 3.98, "direct_absorption_at_589_nm_per_μm": 0, "efficiency_of_an_ideal_solar_cell_0.5_μm_thick_by_direct_absorption_percent": 0.9}, "ground_state": {"method": "r²SCAN", "program": "our DFT code", "energy_above_hull_meV_per_atom": 12, "magnetic_order_without_4f_moments": "none"}, "notes_on_the_results": {"notes": ["Every transition is moved up by 0.57 eV, which makes the least direct gap 3.13 eV, as in HSE06. That is also its band gap.", "The transition across r²SCAN's least direct gap, at Γ, is forbidden or nearly so: its Kane energy 2|p|²/m is under 0.01 eV. The first transition at that point whose mean Kane energy is 1 eV or more lies 0.74 eV higher.", "Direct absorption that is under 1 per μm, but can still matter in a thick piece, begins at the least direct gap of 3.13 eV.", "The polarisations' onsets lie close together: their spread, from where one reaches 1 per μm to where all do, is 0.06 eV.", "Up to 10 eV, the mean ε₂, smoothed by 0.1 eV, has peaks of 3.1 at 4.1 eV, 8.1 at 6.7 eV and 8.2 at 7.4 eV.", "Sunlight (AM1.5G) offers 1.3 mA/cm² above the band gap of 3.13 eV, of which a film 500 nm thick on a mirror, with no reflection at its front, absorbs 0.3. With only the radiative loss of a perfect absorber with that gap, a film's efficiency would be 0.9%."], "on_the_method": {"known_error": "We have no test with 4f electrons held in the core, and in our tests on 54 other crystals with direct gaps over 1.2 eV, it missed the refractive index measured below the gap by 3% on average."}}, "run_times": {"this_property": ["Our DFT code, HSE06 single point with band energies (20 atoms, 24 k-points, bands at 2 k-points): 3.4 min on 16 vCPUs (AMD EPYC).", "Our DFT code, r²SCAN single point with independent-particle optics, 2 runs (20 atoms, 48 k-points): 31 s (1 k-point for the optics, 77 empty bands) and 12 min (117 empty bands, k·p interpolation between the k-points) on 4 vCPUs (AMD EPYC).", "Together these used 1.7 vCPU-hours."]}}